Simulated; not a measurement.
{"formula": "YZn2P2", "space_group": "P-3m1", "property": "relaxed structure and formation energy", "method": {"name": "r²SCAN", "program": "dft", "known_error": "On compounds other than oxides and halides in our tests, it missed measured formation enthalpies by 0.06 eV per atom and volumes by 1.6% on average. Its competing phases and elements may have used any of our builds. Put on one zero, their energies agreed within 0.13 meV per atom in nine of ten, but about one magnetic run in fifty ended in another state."}, "notes": ["A learned potential took the relaxation's first steps, and DFT finished it. No distortion of lower symmetry was looked for, except any that an order of spins or orbitals brings, so the crystal may be unstable against one.", "The hull is built from a list of measured and predicted phases of these elements, in the same method. Most of those were relaxed by a learned potential and then loosely by DFT, which in a few left the potential's cell as it was.", "In our tests the cohesive energies of 22 transition metals missed by 0.4 eV per atom on average, and a compound carries its elements' errors in proportion.", "The states at the Fermi level are averaged over about 0.1 eV.", "The formation energy is relative to hcp Y (ferromagnetic in r²SCAN, unlike the real metal; the moments lower that metal by about 40 meV per Y atom), hcp Zn and black P (measured enthalpies usually start from red P or else from white P, which lies higher).", "Our list of phases has no other structure of this formula, so none was compared."], "structure": {"cell": {"a": 4.069, "c": 6.446}, "sites": [["Y", "1a", 0, 0, 0], ["Zn", "2d", "1/3", "2/3", 0.3534], ["P", "2d", "1/3", "2/3", 0.7361]], "relaxed_in": "r²SCAN", "before_relaxation": {"source": "a calculated one from the Alexandria database", "space_group": "P-3m1", "cell": {"a": 4.085, "c": 6.495}, "sites": [["Y", "1a", 0, 0, 0], ["Zn", "2d", "1/3", "2/3", 0.3531], ["P", "2d", "1/3", "2/3", 0.7385]]}}, "values": {"formation_energy_eV_per_atom": -0.794, "energy_above_hull_meV_per_atom": 105, "cohesive_energy_eV_per_atom": 3.56, "band_gap_eV": 0.0, "states_at_fermi_level_per_eV_per_atom": 0.3, "unenhanced_sommerfeld_coefficient_mJ_per_K2_per_mol_of_atoms": 0.71, "density_g_per_cm3": 5.06, "volume_Å3_per_atom": 18.49, "magnetic_order": "none", "dimensions_of_bonding": 3, "is_polar": false, "nearest_neighbours_Å": {"Zn–P": 2.42, "Y–P": 2.9}, "neighbours": {"Y": "6 P at 2.90 Å and 6 Zn at 3.27 Å [YP₆ octahedron]", "Zn": "4 P (3 at 2.42 and 1 at 2.47 Å), 3 Zn at 3.01 Å and 3 Y at 3.27 Å [ZnP₄ tetrahedron, angles 104 to 114°]", "P": "4 Zn (3 at 2.42 and 1 at 2.47 Å) and 3 Y at 2.90 Å"}, "lowest_mixture_of_other_formulas": [{"formula": "YZn3P3", "space_group": "P6_3/mmc", "share_of_atoms": 0.7, "formation_energy_eV_per_atom": -0.75, "structure_is_from": "the Materials Project"}, {"formula": "YP", "space_group": "Fm-3m", "share_of_atoms": 0.2, "formation_energy_eV_per_atom": -1.872, "structure_is_from": "the Materials Project"}, {"formula": "Zn", "share_of_atoms": 0.1}], "energy_above_that_mixture_meV_per_atom": 105}, "notes_on_the_results": {"notes": ["Through its 6 P, Y shares edges with 6 Y and 6 Zn, and corners with 12 Zn. Through its 4 P, Zn shares edges with 3 Y and 3 Zn, and corners with 6 Y and 6 Zn (Zn–P–Zn 114°).", "No lower state came from starting with parallel or opposed spins."]}, "run_times": {"relaxation_and_ground_state": ["The learned potential PET-MAD, first guess at the structure, which DFT may not use (5 atoms): 17 s on 4 vCPUs (Intel Xeon).", "r²SCAN single point, 9 runs: from 5 s (5 atoms, 450 k-points, light settings) to 11 s (10 atoms, 225 k-points, spin-polarised, light settings) on 4 vCPUs (Intel Xeon), summing to 77 s.", "r²SCAN single point, 2 runs (10 atoms, 288 k-points, spin-polarised, light settings): 3 to 4 s each on 16 vCPUs (AMD EPYC).", "r²SCAN relaxation (5 atoms, 450 k-points, 5 steps): 11 s on 4 vCPUs (Intel Xeon).", "r²SCAN relaxation (5 atoms, 1,176 k-points, 4 steps): 10 s on 16 vCPUs (Intel Xeon).", "r²SCAN single point with band energies (5 atoms, 576 k-points, bands at 274 k-points): 15 s on 4 vCPUs (Intel Xeon).", "Together these used 13 vCPU-minutes."]}}